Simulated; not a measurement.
{"formula": "C10H6F2N4", "space_group": "P-1", "property": "spin–orbit splittings at the band edges", "method": {"name": "r²SCAN with spin–orbit coupling", "program": "dft", "known_error": "In our tests on 11 semiconductors with no atom heavier than tellurium, r²SCAN's split-off energies were typically 5% under the measured ones (in Carrier and Wei, arXiv:cond-mat/0403409), while its gaps are usually too narrow, and its spin splittings have had only one test against measurement (Sakano et al., arXiv:1205.3005)."}, "notes": ["The bands, and so the gap, were made self-consistent with spin–orbit coupling, with no atom moved.", "The crystal has an inversion, which with time reversal keeps every level twofold, so no band's spins are split.", "Coordinates of k are in the reciprocal axes of the conventional cell."], "caution": "The crystal's structure or ground state is in some doubt; see the notes after the results.", "structure": {"cell": {"a": 5.022, "b": 8.49, "c": 10.784, "alpha": 77.04, "beta": 84.23, "gamma": 76.84}, "sites": [["C", "2i", 0.02, 0.4936, 0.3134], ["C", "2i", 0.0257, 0.3337, 0.6989], ["C", "2i", 0.1528, 0.9866, 0.7592], ["C", "2i", 0.1575, 0.5973, 0.608], ["C", "2i", 0.1584, 0.7543, 0.2186], ["C", "2i", 0.2446, 0.4073, 0.2484], ["C", "2i", 0.2539, 0.0776, 0.6325], ["C", "2i", 0.38, 0.6638, 0.1559], ["C", "2i", 0.4217, 0.4904, 0.1722], ["C", "2i", 0.4381, 0.2531, 0.9271], ["H", "2i", 0.1299, 0.8649, 0.7517], ["H", "2i", 0.13, 0.0712, 0.5562], ["H", "2i", 0.2169, 0.985, 0.1319], ["H", "2i", 0.3, 0.9705, 0.8317], ["H", "2i", 0.3706, 0.3077, 0.5782], ["H", "2i", 0.4667, 0.022, 0.6115], ["N", "2i", 0.114, 0.9208, 0.2045], ["N", "2i", 0.2398, 0.2482, 0.6388], ["N", "2i", 0.2911, 0.1811, 0.9943], ["N", "2i", 0.3054, 0.6717, 0.5438], ["F", "2i", 0.2847, 0.2423, 0.2682], ["F", "2i", 0.3575, 0.5904, 0.8857]], "relaxed_in": "r²SCAN+rVV10", "starting_structure": "a measured one from the Crystallography Open Database"}, "values": {"r²SCAN_gap_without_the_coupling_eV": 1.67, "r²SCAN_gap_with_the_coupling_eV": 1.67, "valence_top_at": "near k = (0.48, 0.48, 0.56)", "conduction_bottom_at": "Γ", "valence_spin_splitting_meV": 0, "valence_spin_splitting_coefficient_α_eV_Å": 0, "conduction_spin_splitting_meV": 0, "conduction_spin_splitting_coefficient_α_eV_Å": 0}, "ground_state": {"method": "r²SCAN+rVV10", "program": "dft", "energy_above_hull_meV_per_atom": 348, "magnetic_order": "none"}, "notes_on_the_results": {"notes": ["Without the coupling, neither edge is a threefold level that lies clear of the other bands, so no split-off energy is given.", "The remaining notes are on the crystal's structure and ground state.", "Its volume ends 8% smaller than in the measured structure from which it began. The calculation leaves out thermal and zero-point expansion.", "In our tests on crystals of molecules, so narrow a gap in r²SCAN+rVV10 was typically 25 to 40% narrower than HSE06's, which may itself be too narrow."]}, "run_times": {"this_property": ["r²SCAN single point, 2 runs (44 atoms): 8 s (24 k-points) and 17 s (112 k-points) on 16 vCPUs (AMD EPYC).", "r²SCAN single point with band energies, 3 runs (44 atoms, 24 k-points): from 9 s (bands at 31 k-points) to 12 s (bands at 110 k-points) on 16 vCPUs (AMD EPYC), summing to 30 s.", "r²SCAN+SOC single point with band energies (44 atoms, 24 k-points, with a search for the band edges over many further k-points): 21 s on 16 vCPUs (AMD EPYC).", "Together these used 20 vCPU-minutes."]}}